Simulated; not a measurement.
{"formula": "Ho(CH3ON)2(HCO2)3", "space_group": "C2", "property": "piezoelectric response", "method": {"name": "r²SCAN, from the Berry phases and stresses of strained cells, the Born charges and the vibrations at Γ, at 0 K", "program": "our DFT code", "known_error": "In our tests of r²SCAN on three crystals like wurtzite, d₃₃ was 2 to 20% from the measured one, and a soft crystal's coefficients, or those whose electrons' and atoms' parts largely cancel, can be much further off; none of those tests used our PAW files with 4f in the core."}, "notes": ["The H nuclei's zero-point motion is left out, and can change the response greatly where a hydrogen bond is short or a group of atoms turns easily.", "The coefficients are the independent ones of one domain, in Voigt's notation, with x along a and y in the plane of a and b. e is for a held strain, and d for a free crystal. Both change sign in the inverted crystal.", "The remaining notes are on the crystal's structure and ground state.", "Another structure of this formula may hold other molecules, as an isomer does, and then isn't a form of the same compound.", "Ho is calculated as trivalent, with its 4f electrons held in the core, so their moment and levels are left out. Its PAW file is pslibrary's, regenerated with an added f projector that was set by agreement with VASP.", "The gap in r²SCAN is usually too narrow, but the 4f levels that are left out, above all Pr's and Tb's, can really lie inside a wide gap, and make the real one narrower still."], "caution": "The crystal's structure or ground state is in some doubt; see the notes after the results.", "values": {"largest_longitudinal_e_C_per_m2": 0.23, "largest_longitudinal_d_pC_per_N": 5.9, "largest_shear_d_pC_per_N": 9.1, "size_of_hydrostatic_d_pC_per_N": 4.5, "largest_longitudinal_g_mV_m_per_N": 122, "largest_thickness_coupling_k2_percent": null, "largest_shear_thickness_coupling_k2_percent": 1.9, "largest_clamped_film_e31f_C_per_m2": 0.2, "largest_harvesting_figure_GPa": 0.7, "e_C_per_m2": {"e14": -0.06, "e16": 0.01, "e21": -0.13, "e22": -0.22, "e23": -0.07, "e25": -0.09, "e34": -0.04, "e36": -0.12}, "d_pC_per_N": {"d14": -4.3, "d16": 0.6, "d21": 0.7, "d22": -5.9, "d23": 0.7, "d25": -8.1, "d34": -2.4, "d36": -4.9}, "elastic_constants_GPa": {"C11": 82.4, "C12": 32.9, "C13": 29.2, "C22": 45.0, "C23": 26.6, "C33": 68.7, "C44": 13.5, "C55": 11.8, "C66": 24.2, "C15": 1.0, "C25": -0.8, "C35": -2.2, "C46": 0.8}}, "structure": {"cell": {"a": 11.24, "b": 7.048, "c": 6.506, "beta": 108.93}, "sites": [["N", "4c", 0.151, 0, 0.9692], ["H", "2a", 0, 0.6039, 0], ["H", "4c", 0.0113, 0.978, 0.681], ["H", "4c", 0.1249, 0.1371, 0.9736], ["H", "4c", 0.1872, 0.148, 0.3881], ["H", "4c", 0.2197, 0.941, 0.0965], ["Ho", "2b", 0, 0.5179, 0.5], ["C", "2a", 0, 0.449, 0], ["C", "4c", 0.0884, 0.9002, 0.7979], ["C", "4c", 0.2386, 0.2195, 0.5421], ["O", "4c", 0.004, 0.3652, 0.831], ["O", "4c", 0.1116, 0.7322, 0.7652], ["O", "4c", 0.1473, 0.6857, 0.3713], ["O", "4c", 0.1755, 0.3309, 0.619]], "relaxed_in": "r²SCAN", "starting_structure": "a measured one from the Crystallography Open Database"}, "ground_state": {"method": "r²SCAN", "program": "our DFT code", "energy_above_hull_meV_per_atom": 121, "magnetic_order_without_4f_moments": "none"}, "notes_on_the_results": {"notes": ["The longitudinal e is largest in size along (x, y, z) = (0.34, 0.87, 0.36), at −0.23 C/m². Of that, +0.02 comes from the electrons with the atoms held, and −0.25 from the atoms' shifts.", "The coupling k² of a plate's longitudinal thickness vibration is too unsure to count as a result, since a strain or a vibration is so soft that a small error in its stiffness would change it by more than a quarter. A shear thickness vibration's k² is up to 1.9%, with the normal along (x, y, z) = (−0.35, 0.85, 0.38). Its motion is along (x, y, z) = (0.45, 0.63, −0.63), with an e of 0.11 C/m² in size and a stiffness at zero field of 12.4 GPa. The static permittivity along that normal is 5.8.", "In a film that its substrate holds in the plane, the transverse coefficient e₃₁,f, which is the charge on its faces for a stretch in the plane, is up to 0.20 C/m² in size, with the film's normal along (x, y, z) = (−0.56, 0.59, 0.59). With that normal, e₃₁,f is −0.20 C/m² for a stretch along (x, y, z) = (0.76, 0.65, 0.08), against −0.09 for one across that. Of the −0.20, 0.00 comes from the electrons with the atoms held, and −0.20 from the atoms' shifts. The harvesting figure e₃₁,f²/ε is up to 0.70 GPa, with the normal along (x, y, z) = (−0.55, 0.60, 0.58), where the film's relative permittivity is 6.5.", "In size, the largest longitudinal d is 5.9 pC/N, along b. The largest voltage coefficient g of a plate with electrodes on its faces, which is d over the free crystal's permittivity, both along its normal, is 122 mV m/N, along b. The largest shear coefficient of any cut is 9.1 pC/N in size, with the field along (x, y, z) = (−0.31, 0.83, 0.46), and the shear in a plane that contains the field. The hydrostatic coefficient, which is the polarisation that an equal pressure on all sides gives, is 4.5 pC/N in size. For a field along the polar axis, in whichever sense gives the larger result, the least of the three principal strain coefficients is −4.8 pC/N.", "Those oversensitive figures came out as follows: the longitudinal k² 2.2%.", "The remaining notes are on the crystal's structure and ground state.", "Another structure of this formula, one from the Materials Project in space group C222_1, lies 7 meV per atom below the crystal."]}, "run_times": {"this_property": ["Our DFT code, r²SCAN DFPT Γ-point phonons, permittivity and Born charges with their ground state (25 atoms, 48 k-points): 15 min on 16 vCPUs (Intel Xeon).", "Our DFT code, r²SCAN single point with Berry-phase polarisation, 5 runs (25 atoms, 4×4×4 k-mesh): 26 to 31 s each on 4 vCPUs (Intel Xeon), summing to 2.4 min.", "Our DFT code, r²SCAN single point with Berry-phase polarisation, 4 runs (25 atoms, 4×4×4 k-mesh): 11 to 21 s each on 16 vCPUs (Intel Xeon), summing to 68 s.", "Together these used 4.4 vCPU-hours."]}}